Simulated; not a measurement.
{"formula": "Sr4GeP4", "space_group": "P4_2/nmc", "property": "infrared spectrum", "method": {"name": "r²SCAN+rVV10, from the harmonic vibrations at Γ and the Born charges, with the response to a field in r²SCAN", "program": "dft", "known_error": "In our tests of r²SCAN on 200 measured infrared and Raman lines of 41 crystals, half of the frequencies were within 1.6% and nine in ten within 7%, soft ones worst, but no intensity was compared with a measurement."}, "notes": ["By symmetry, the optical modes are 4A1g + 5B1g + 2B2g + 7Eg, seen in Raman spectra alone; 4A2u + 6Eu, seen in infrared spectra alone; and 2A1u + 2A2g + 2B1u + 4B2u, seen in neither.", "Only a few kinds of bond are examined in naming a mode's motion, so it may also stretch others.", "The lines are at their harmonic, transverse frequencies. Stability away from Γ wasn't calculated. Intensities are areas, averaged over directions and for a mole of the formula as it's written. A relative one has the largest as 100, and is null where symmetry forbids the line. Brackets give the direction of the field that is absorbed. Only the main shares of the kinetic energy are given."], "caution": "The crystal's structure or ground state is in some doubt; see the notes after the results.", "structure": {"origin_choice": 2, "cell": {"a": 8.714, "c": 6.407}, "sites": [["Sr", "8g", 0.25, 0.0186, 0.5679], ["Ge", "2a", 0.75, 0.25, 0.75], ["P", "8g", 0.25, 0.5235, 0.0468]], "relaxed_in": "r²SCAN+rVV10", "starting_structure": "a calculated one from the Alexandria database"}, "values": {"infrared_active_lines": 10, "strongest_line_cm-1": 312, "its_intensity_km_per_mol": 1381, "total_intensity_km_per_mol": 4568, "highest_polar_longitudinal_frequency_cm-1": 352, "lines": [{"frequency_cm-1": 68, "symmetry": "A2g", "relative_intensity": null, "raman_active": false, "kinetic_energy": "Sr 88%"}, {"frequency_cm-1": 83, "symmetry": "Eg", "relative_intensity": null, "raman_active": true, "kinetic_energy": "Sr 82%"}, {"frequency_cm-1": 85, "symmetry": "B1g", "relative_intensity": null, "raman_active": true, "kinetic_energy": "Sr 58%, P 22%, Ge 20%"}, {"frequency_cm-1": 85, "symmetry": "Eu (⊥ c)", "relative_intensity": 1, "raman_active": false, "kinetic_energy": "Sr 78%, P 22%"}, {"frequency_cm-1": 87, "symmetry": "B1u", "relative_intensity": null, "raman_active": false, "kinetic_energy": "Sr 100%"}, {"frequency_cm-1": 92, "symmetry": "A1u", "relative_intensity": null, "raman_active": false, "kinetic_energy": "Sr 100%"}, {"frequency_cm-1": 92, "symmetry": "Eu (⊥ c)", "relative_intensity": 5, "raman_active": false, "kinetic_energy": "Sr 89%"}, {"frequency_cm-1": 99, "symmetry": "A1g", "relative_intensity": null, "raman_active": true, "kinetic_energy": "Sr 98%"}, {"frequency_cm-1": 99, "symmetry": "Eg", "relative_intensity": null, "raman_active": true, "kinetic_energy": "Sr 78%, Ge 17%"}, {"frequency_cm-1": 102, "symmetry": "B1g", "relative_intensity": null, "raman_active": true, "kinetic_energy": "Sr 92%"}, {"frequency_cm-1": 112, "symmetry": "B2g", "relative_intensity": null, "raman_active": true, "kinetic_energy": "Sr 95%"}, {"frequency_cm-1": 117, "symmetry": "A2u (∥ c)", "relative_intensity": 1, "raman_active": false, "kinetic_energy": "Sr 78%, Ge 19%"}, {"frequency_cm-1": 125, "symmetry": "B2u", "relative_intensity": null, "raman_active": false, "kinetic_energy": "Sr 99%"}, {"frequency_cm-1": 125, "symmetry": "Eg", "relative_intensity": null, "raman_active": true, "kinetic_energy": "Sr 95%"}, {"frequency_cm-1": 143, "symmetry": "A1g", "relative_intensity": null, "raman_active": true, "kinetic_energy": "Sr 95%"}, {"frequency_cm-1": 153, "symmetry": "B2u", "relative_intensity": null, "raman_active": false, "kinetic_energy": "Sr 97%"}, {"frequency_cm-1": 155, "symmetry": "B1u", "relative_intensity": null, "raman_active": false, "kinetic_energy": "P 100%", "motion": "turns GeP₄ groups"}, {"frequency_cm-1": 156, "symmetry": "Eg", "relative_intensity": null, "raman_active": true, "kinetic_energy": "P 39%, Ge 37%, Sr 24%"}, {"frequency_cm-1": 163, "symmetry": "Eu (⊥ c)", "relative_intensity": 40, "raman_active": false, "kinetic_energy": "P 36%, Sr 34%, Ge 30%"}, {"frequency_cm-1": 167, "symmetry": "Eg", "relative_intensity": null, "raman_active": true, "kinetic_energy": "P 80%, Sr 16%", "motion": "turns GeP₄ groups"}, {"frequency_cm-1": 168, "symmetry": "A2u (∥ c)", "relative_intensity": 73, "raman_active": false, "kinetic_energy": "P 48%, Sr 48%"}, {"frequency_cm-1": 169, "symmetry": "Eu (⊥ c)", "relative_intensity": 8, "raman_active": false, "kinetic_energy": "P 65%, Sr 28%", "motion": "turns GeP₄ groups"}, {"frequency_cm-1": 172, "symmetry": "B1g", "relative_intensity": null, "raman_active": true, "kinetic_energy": "Sr 44%, P 34%, Ge 22%"}, {"frequency_cm-1": 190, "symmetry": "A2g", "relative_intensity": null, "raman_active": false, "kinetic_energy": "P 88%", "motion": "turns GeP₄ groups"}, {"frequency_cm-1": 200, "symmetry": "A1u", "relative_intensity": null, "raman_active": false, "kinetic_energy": "P 100%", "motion": "bends GeP₄ groups"}, {"frequency_cm-1": 204, "symmetry": "B1g", "relative_intensity": null, "raman_active": true, "kinetic_energy": "P 73%, Ge 25%", "motion": "bends GeP₄ groups"}, {"frequency_cm-1": 205, "symmetry": "A1g", "relative_intensity": null, "raman_active": true, "kinetic_energy": "P 93%", "motion": "bends GeP₄ groups"}, {"frequency_cm-1": 207, "symmetry": "Eu (⊥ c)", "relative_intensity": 66, "raman_active": false, "kinetic_energy": "P 80%", "motion": "bends GeP₄ groups"}, {"frequency_cm-1": 215, "symmetry": "B2u", "relative_intensity": null, "raman_active": false, "kinetic_energy": "P 98%", "motion": "bends GeP₄ groups"}, {"frequency_cm-1": 216, "symmetry": "A2u (∥ c)", "relative_intensity": 14, "raman_active": false, "kinetic_energy": "P 51%, Ge 41%", "motion": "bends GeP₄ groups"}, {"frequency_cm-1": 220, "symmetry": "B2g", "relative_intensity": null, "raman_active": true, "kinetic_energy": "P 95%", "motion": "bends GeP₄ groups"}, {"frequency_cm-1": 231, "symmetry": "Eg", "relative_intensity": null, "raman_active": true, "kinetic_energy": "P 93%", "motion": "bends GeP₄ groups"}, {"frequency_cm-1": 310, "symmetry": "B1g", "relative_intensity": null, "raman_active": true, "kinetic_energy": "P 65%, Ge 32%", "motion": "stretches Ge–P antisymmetrically"}, {"frequency_cm-1": 312, "symmetry": "Eu (⊥ c)", "relative_intensity": 100, "raman_active": false, "kinetic_energy": "P 71%, Ge 27%", "motion": "stretches Ge–P antisymmetrically"}, {"frequency_cm-1": 313, "symmetry": "Eg", "relative_intensity": null, "raman_active": true, "kinetic_energy": "P 71%, Ge 28%", "motion": "stretches Ge–P antisymmetrically"}, {"frequency_cm-1": 326, "symmetry": "A1g", "relative_intensity": null, "raman_active": true, "kinetic_energy": "P 99%", "motion": "stretches Ge–P symmetrically"}, {"frequency_cm-1": 333, "symmetry": "A2u (∥ c)", "relative_intensity": 22, "raman_active": false, "kinetic_energy": "P 75%, Ge 22%", "motion": "stretches Ge–P antisymmetrically"}, {"frequency_cm-1": 334, "symmetry": "B2u", "relative_intensity": null, "raman_active": false, "kinetic_energy": "P 99%", "motion": "stretches Ge–P symmetrically"}]}, "ground_state": {"method": "r²SCAN+rVV10", "program": "dft", "energy_above_hull_meV_per_atom": 31, "magnetic_order": "none"}, "notes_on_the_results": {"notes": ["The Born charges, as means over directions and each element's atoms, are 2.40 for Sr, 2.35 for Ge and −2.99 for P. A line's dipole needn't follow from the mean Born charges, since their principal values run from −3.91 to −2.26 for P.", "The remaining notes are on the crystal's structure and ground state.", "The crystal lies 31 meV per atom above another structure of this formula, one from the Materials Project in space group P-43n.", "At its size, the gap in r²SCAN+rVV10 is typically 20 to 40% too narrow, by our tests, and can be under half the real one."]}, "run_times": {"this_property": ["r²SCAN+rVV10 finite-difference Γ-point phonons with their ground state (18 atoms, 72 k-points): 94 s on 16 vCPUs (Intel Xeon).", "r²SCAN DFPT permittivity and Born charges with their ground state (18 atoms, 72 k-points, further k-points of its own for the field's response): 98 s on 16 vCPUs (Intel Xeon).", "Together these used 51 vCPU-minutes."]}}